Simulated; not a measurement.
{"formula": "Ca2FePdN", "space_group": "P4/mmm", "property": "electric field gradients and quadrupole couplings", "method": {"name": "r²SCAN", "program": "dft", "known_error": "In our tests on 74 crystals, none a known magnet or with a U, 83 quadrupole couplings lay typically 10% from the measured ones, but small ones can be far off, and in four salts with nearly degenerate d orbitals Fe's Mössbauer splittings were mostly 1.6 to 3 times too large."}, "notes": ["The gradients are for atoms at rest. Vzz is the tensor's principal value of largest size. A coupling is the size of eQVzz/h, for the isotope's tabulated quadrupole moment Q (Stone, IAEA, INDC(NDS)-0833, 2021).", "The gradients are those of the magnetic state, whose order, uneven filling of the orbitals or slight distortion can give a site a gradient or an asymmetry that the structure's symmetry forbids. Where it makes a site's atoms differ, the largest is given. An NQR line leaves out the hyperfine field of that order, which would split it.", "The remaining notes are on the crystal's structure and ground state.", "r²SCAN can give a metal moments that are too large, or that the real one lacks, and can choose the wrong order.", "r²SCAN puts the magnetic metals Cr, Fe and Co too low in energy beside many of their compounds, so this crystal's energy above the hull may be too high."], "caution": "Some of these results are doubtful; see the notes after them.", "structure": {"cell": {"a": 4.982, "c": 3.647}, "sites": [["Ca", "2e", 0, 0.5, 0.5], ["Fe", "1a", 0, 0, 0], ["Pd", "1c", 0.5, 0.5, 0], ["N", "1b", 0, 0, 0.5]], "relaxed_in": "r²SCAN", "starting_structure": "a calculated one from the Alexandria database"}, "values": {"sites": {"Ca": {"Vzz_1e21_V_per_m2": -5.03, "asymmetry": 0.05, "isotope": "43Ca", "quadrupole_coupling_size_MHz": 4.96, "highest_NQR_line_MHz": 1.06}, "Fe": {"Vzz_1e21_V_per_m2": -12.4, "asymmetry": 0.0}, "Pd": {"Vzz_1e21_V_per_m2": null}, "N": {"Vzz_1e21_V_per_m2": -1.36, "asymmetry": 0.0, "Vzz_axis": "along c (towards a neighbouring Fe)", "isotope": "14N", "quadrupole_coupling_size_MHz": 0.673, "highest_NQR_line_MHz": 0.505}}}, "ground_state": {"method": "r²SCAN", "program": "dft", "energy_above_hull_meV_per_atom": 47, "magnetic_order": "antiferromagnetic"}, "notes_on_the_results": {"notes": ["In 10²¹ V/m², Vzz comes out as −1.02 (asymmetry 0.00) at Pd. That isn't given as a value, since it's what is left of large parts that cancel, on which our codes have disagreed.", "By Löwdin's projections, N's p orbital along the axis of Vzz holds 1.47 electrons, and the two across it 1.47 each on average. These counts move charge from anions to cations, so they compare only between sites with like neighbours, and to about 0.03 electron. In our tests an imbalance of under 0.2 electron followed the gradient poorly.", "At Ca and Fe, a coarser mesh of k-points may change the gradient by up to a quarter, or by 0.04 × 10²¹ V/m² where it is small."]}, "run_times": {"this_property": ["r²SCAN single point with electric field gradients, 2 runs (10 atoms, spin-polarised): 25 s (11×11×11 k-mesh) and 32 s (13×13×13 k-mesh) on 16 vCPUs.", "r²SCAN single point (10 atoms, 8×8×8 k-mesh, spin-polarised): 12 s on 16 vCPUs (AMD EPYC).", "Together these used 18 vCPU-minutes."]}}